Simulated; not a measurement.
{"formula": "Sr2Au3Zn4Bi", "space_group": "P-4m2", "property": "Mössbauer parameters", "of": {"nucleus": "197Au"}, "method": {"name": "r²SCAN", "program": "dft", "known_error": "Those of linear gold(I) were 11 to 38% too small, and those of square-planar gold(III) up to 1.9 mm/s off, most of all where the measured one is near zero."}, "notes": ["Spin–orbit coupling is left out, which can move the gradients at and beside Au and Bi. In our tests it moved some heavy elements' by next to nothing, and Bi's in Bi₂Se₃ by over half.", "The line was fitted to shifts from −1.47 to +2.45 mm/s, so one outside that range may be further off."], "caution": "Some of these results are doubtful; see the notes after them.", "values": {"sites": {"Au1": {"isomer_shift_mm_per_s": null, "quadrupole_splitting_mm_per_s": 0.05, "Vzz_1e21_V_per_m2": 0.46, "asymmetry": 0, "Vzz_axis": "along c"}, "Au2": {"isomer_shift_mm_per_s": null, "quadrupole_splitting_mm_per_s": -1.21, "Vzz_1e21_V_per_m2": -11.4, "asymmetry": 0.17, "Vzz_axis": "along c (towards a neighbouring Zn)"}}}, "structure": {"cell": {"a": 4.625, "c": 10.511}, "sites": [["Sr", "2g", 0, 0.5, 0.2605], ["Au", "1a", 0, 0, 0], ["Au", "2g", 0, 0.5, 0.612], ["Zn", "1c", 0.5, 0.5, 0.5], ["Zn", "1d", 0, 0, 0.5], ["Zn", "2g", 0, 0.5, 0.852], ["Bi", "1b", 0.5, 0.5, 0]], "relaxed_in": "r²SCAN", "starting_structure": "a calculated one from the Alexandria database"}, "ground_state": {"method": "r²SCAN", "program": "dft", "energy_above_hull_meV_per_atom": 82, "magnetic_order": "none"}, "notes_on_the_results": {"notes": ["The parameters are for atoms at rest. Velocities are for the γ ray of 77.3 keV. The splitting has the sign of eQVzz, for the ground level's tabulated quadrupole moment Q of +547 mb (Stone, IAEA, INDC(NDS)-0833, 2021). A site's number counts its element's sites in the structure's order.", "At Au1 the isomer shift comes out as +3.62 mm/s.", "At Au1, a coarser mesh of k-points changes the quadrupole splitting by 0.01 mm/s.", "At Au2 the isomer shift comes out as +4.91 mm/s.", "By Löwdin's projections in the DFT code, Au1's d orbitals hold 9.76 electrons, and dxy + dx²−y² − (dxz + dyz)/2 − dz² is +0.01, with z along the axis of Vzz; Au2's d orbitals hold 9.75 electrons, and dxy + dx²−y² − (dxz + dyz)/2 − dz² is 0.00, with z along the axis of Vzz. These counts move charge from anions to cations, so they compare only between sites with like neighbours, and to about 0.03 electron. A positive imbalance makes Vzz more positive, but uneven p orbitals, which aren't counted, often outweigh it.", "The isomer shift is against a source in Pt, from the density at the nucleus by a straight line that is fitted to the measured shifts of 12 sites. It misses those by nearly a fifth of their range, so the shift isn't given as a value."]}, "run_times": {"this_property": ["r²SCAN single point with electric field gradients (10 atoms, 1,800 k-points): 2.9 min on 4 vCPUs (Intel Xeon).", "r²SCAN single point with electric field gradients on a coarser k-mesh as a check (10 atoms, 784 k-points): 52 s on 4 vCPUs (Intel Xeon).", "r²SCAN single point (10 atoms, 384 k-points): 40 s on 4 vCPUs (AMD EPYC).", "Together these used 18 vCPU-minutes."]}}